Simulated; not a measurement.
{"formula": "Cu2GaBSe4", "space_group": "I-4", "property": "Seebeck coefficient against doping and temperature", "of": {"carriers": "electrons"}, "method": {"name": "Boltzmann equation at a constant relaxation time, on r²SCAN's bands with spin–orbit coupling", "program": "The DFT code and BoltzTraP2 26.3.1"}, "notes": ["BoltzTraP2 interpolated the bands from 267 k-points that symmetry leaves distinct, and misses further points near the edges by about 2 meV.", "Each mass is that of one parabolic band with as many electrons and the same conductivity or Seebeck coefficient.", "The values without an axis are for grains of all orientations side by side.", "While one sign of carrier conducts, the coefficient depends on how the relaxation time changes with energy, and not on its length. The second set of values has scattering in proportion to the density of states, which in doped crystals missed measurements by more, nearly always falling short, and sometimes had the wrong sign.", "Doping only moves the Fermi level in the static crystal's bands, which is crude at 10²¹ per cm³. Phonon drag and polarons are left out, and whether the crystal can be so doped or so heated isn't calculated.", "The remaining notes are on the crystal's structure and ground state.", "r²SCAN puts Cu's and Ag's filled d levels too high, so such a compound's gap is typically 0.6 to 1.1 eV too narrow, and can close."], "caution": "Some of these results are doubtful; see the notes after them.", "structure": {"cell": {"a": 5.434, "c": 10.452}, "sites": [["Cu", "2a", 0, 0, 0], ["Cu", "2c", 0, 0.5, 0.25], ["Ga", "2b", 0, 0, 0.5], ["B", "2d", 0, 0.5, 0.75], ["Se", "8g", 0.2204, 0.2728, 0.8635]], "relaxed_in": "r²SCAN", "starting_structure": "a calculated one, made by putting other elements into a structure from the Materials Project or the Crystallography Open Database and relaxing it with the learned potential PET-OMat"}, "values": {"net_doping_per_cm3": [1e+18, 1e+19, 1e+20, 1e+21], "seebeck_coefficient_microvolt_per_K": {"300 K": [-244, -91, -61, null], "600 K": [-355, -185, -112, null], "900 K": [-460, -279, -162, null]}, "seebeck_coefficient_with_scattering_by_density_of_states_microvolt_per_K": {"300 K": [-191, -48, 16, null], "600 K": [-275, -97, 20, null], "900 K": [-342, -153, -8, null]}, "seebeck_coefficient_by_axis_microvolt_per_K": {"a": {"300 K": [-244, -91, -61, null], "600 K": [-356, -186, -114, null], "900 K": [-462, -281, -165, null]}, "c": {"300 K": [-244, -90, -60, null], "600 K": [-354, -184, -108, null], "900 K": [-455, -274, -154, null]}}, "conductivity_over_relaxation_time_1e18_per_ohm_m_s": {"300 K": [0.19, 1.7, 10, null], "600 K": [0.16, 1.5, 9.6, null], "900 K": [0.12, 1.2, 8.4, null]}, "conductivity_over_relaxation_time_by_axis_1e18_per_ohm_m_s": {"a": {"300 K": [0.19, 1.7, 10, null], "600 K": [0.16, 1.5, 9.8, null], "900 K": [0.12, 1.2, 8.5, null]}, "c": {"300 K": [0.19, 1.7, 10, null], "600 K": [0.16, 1.4, 9.4, null], "900 K": [0.12, 1.1, 8.0, null]}}, "undoped_seebeck_coefficient_microvolt_per_K": {"900 K": -492}, "undoped_seebeck_coefficient_with_scattering_by_density_of_states_microvolt_per_K": {"900 K": -678}, "undoped_seebeck_coefficient_by_axis_microvolt_per_K": {"a": {"900 K": -506}, "c": {"900 K": -466}}, "undoped_conductivity_over_relaxation_time_1e18_per_ohm_m_s": {"900 K": 0.0026}, "undoped_conductivity_over_relaxation_time_by_axis_1e18_per_ohm_m_s": {"a": {"900 K": 0.0026}, "c": {"900 K": 0.0026}}, "undoped_carriers_of_each_sign_per_cm3": {"900 K": 1.8e+16}, "fermi_level_above_the_conduction_band_bottom_eV": {"300 K": [0.0, 0.11, 0.31, null], "600 K": [-0.07, 0.07, 0.28, null], "900 K": [-0.19, 0.0, 0.23, null]}, "conductivity_mass_in_electron_masses": {"300 K": [0.15, 0.17, 0.27, null], "600 K": [0.18, 0.19, 0.29, null], "900 K": [0.23, 0.24, 0.34, null]}, "seebeck_mass_in_electron_masses": {"300 K": [0.14, 0.15, 0.45, null], "600 K": [0.17, 0.2, 0.44, null], "900 K": [0.26, 0.29, 0.49, null]}, "highest_power_factor_over_relaxation_time_1e10_W_per_m_K2_s": {"300 K": 4.1, "600 K": 15, "900 K": 30}, "doping_at_that_power_factor_per_cm3": {"300 K": 2e+20, "600 K": 6e+20, "900 K": 8e+20}, "seebeck_coefficient_at_that_power_factor_microvolt_per_K": {"300 K": -53, "600 K": -65, "900 K": -92}, "with_a_coefficient_of_at_least_100_microvolt_per_K": {"highest_power_factor_over_relaxation_time_1e10_W_per_m_K2_s": {"300 K": 1.5, "600 K": 13, "900 K": 30}, "doping_at_that_power_factor_per_cm3": {"300 K": 4e+18, "600 K": 2e+20, "900 K": 6e+20}, "seebeck_coefficient_at_that_power_factor_microvolt_per_K": {"300 K": -135, "600 K": -101, "900 K": -101}}, "gap_of_these_bands_eV": 1.26}, "ground_state": {"method": "r²SCAN", "program": "dft", "energy_above_hull_meV_per_atom": 36, "magnetic_order": "none"}, "notes_on_the_results": {"notes": ["The bands have a gap of 1.26 eV, against a gap of 1.29 eV without spin–orbit coupling.", "Within 0.3 eV of their bottom, the conduction bands have minima at Γ (one valley) and at the zone-boundary point k = (0.5, 0.5, 0) (2 valleys, 0.24 eV higher). Here k is in the reciprocal axes of the conventional cell. Valleys with a barrier of under 15 meV between them count as one.", "The undoped values hang on the gap, and the coefficient above all on the assumption that electrons and holes have the same relaxation time. At 900 K they hold only for a perfect crystal, since a real one's defects can outnumber so few carriers. At 300 and 600 K the gap is too wide for the sums to give them.", "A null Seebeck coefficient at one doping is where the Fermi level would lie over 0.5 eV beyond the gap, which wasn't calculated.", "The highest power factor is sought among the dopings of 10¹⁷ to 10²¹ per cm³ that give the coefficient the carriers' own sign, and leave the Fermi level within 0.5 eV of the gap. At 600 K it is still rising at one of those limits. At 300, 600 and 900 K its coefficient is under 100 μV/K in size, so the carriers' own conduction of heat would leave a poor thermoelectric."], "on_the_method": {"known_error": "In our only tests with gaps over 1 eV in r²SCAN, on three oxides and TiCoSb, whose gaps reach 2.2 eV, it fell short of all 14 measured coefficients, typically by a third."}}, "run_times": {"this_property": ["r²SCAN+SOC single point with band energies, 4 runs (8 atoms, 75 k-points): from 15 s (bands at 15 k-points) to 36 s (bands at 131 k-points) on 16 vCPUs (AMD EPYC), summing to 1.7 min.", "BoltzTraP2, band interpolation and Boltzmann transport (8 atoms, 12 bands, 267 irreducible k-points): 23 s on 4 vCPUs (AMD EPYC).", "BoltzTraP2, band interpolation and search for valleys (8 atoms, 12 bands, 267 irreducible k-points): 17 s on 4 vCPUs (AMD EPYC).", "Together these used 29 vCPU-minutes."]}}